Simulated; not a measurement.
{"material": "amorphous SiO₂/largely crystalline HfO₂ with an oxide layer of 50% Dy and 50% Ga", "family": "dipole layers between amorphous silica and largely crystalline hafnia", "design": {"dopant": "Ga", "codopant": "Dy", "share": 50}, "added_cations_1e14_per_cm2": {"Dy": 3.63, "Ga": 3.63}, "method": "Learned potentials made this structure. NEP89 quenched the two films, and PET-MAD relaxed them, and then, with every mass set to 25 u, melted the middle of the stack at 5000 K, held it at 3200 K for 4.5 ps, cooled it to 1400 K in 9 ps and then to 100 K, and relaxed it. r²SCAN in our DFT code at 500 eV (PAW, Γ point, dipole correction) then relaxed it for up to 12 steps, towards 0.12 eV/Å. Atoms tagged 0 stayed where the potentials put them, and those tagged 2 moved as one body. The undoped stacks' and crystalline oxides' values were calculated beforehand in our DFT code, with the same PAW files. A threshold shift is the vacuum step of a blank, which is the same stack with a layer of HfO₂, less this stack's. The learned potential is poor for open 4f shells, so it melted Y in place of Dy, and only the DFT relaxation tells the two apart. There Dy is trivalent, with its 4f electrons held in the core, so their levels are left out of the gap.", "check_against_measurements": "This method missed its check: for six elements, differences between mean shifts were 0.32 V off, where 0.25 was allowed and predicting no change gives 0.44. That supports a large change's direction, and not its size. The other quantities are unchecked. Measured with Dy alone, in other stacks: about −0.25 V from a 1 nm cap, of which an unknown share reached the interface (Van Elshocht et al., Journal of Vacuum Science and Technology B 27, 209, 2009). No measured shift was compared for Ga.", "limits": "There is no silicon channel, gate metal or fixed charge, and the layer was put at the interface by hand. The potentials have no explicit long-range electrostatics. PET-MAD's energies favour large dipoles more than r²SCAN's do, so it probably exaggerates differences between layers. The slab's free faces can set its gap. The melt's height is fixed by an assumed volume for each oxide, which the added thickness mostly repeats.", "note": "This is one small glass. Its step scatters from glass to glass by 0.6 to 1.2 V, depending on the layer, so only the mean of many is a prediction. A state's shares are as our DFT code divides it among the atoms, and another division would give other shares.", "caution": "Some of these results are doubtful; see the notes after them.", "zero_of_the_shifts": "The blank only adds HfO₂ to HfO₂, which should shift nothing, yet its vacuum step lies 0.26 ± 0.05 V from that of the stack with no layer, for an unknown cause. So the zero of these shifts is unsure by about that much, and those from the blank were mostly more negative than the measured ones. This layer's mean shift is negative from the blank and positive from the stack with no layer, so the calculation doesn't show which way it moves a threshold.", "threshold_shift_of_all_cells_V": {"mean": -0.204, "standard_error": 0.069, "cells": 127, "mean_from_the_stack_with_no_layer": 0.061}, "r2SCAN": {"vacuum_step_hafnia_less_silica_eV": -0.814, "slab_gap_eV": 3.741, "highest_filled_state_shares": {"O": 0.94, "Si": 0.0, "Hf": 0.04, "Dy": 0.0, "Ga": 0.02}, "lowest_empty_state_shares": {"O": 0.58, "Si": 0.04, "Hf": 0.06, "Dy": 0.1, "Ga": 0.22}, "threshold_shift_V": 0.267, "largest_force_left_eV_per_angstrom": 0.071, "dopants": {"Dy": {"effective_coordination_number": 5.02, "oxygen_bond_angstrom": 2.235, "share_of_its_oxygens_on_Si": 0.42, "share_of_its_oxygens_on_Hf": 0.42}, "Ga": {"effective_coordination_number": 3.86, "oxygen_bond_angstrom": 1.841, "share_of_its_oxygens_on_Si": 0.36, "share_of_its_oxygens_on_Hf": 0.36}}, "Si_O_Si_bridges": 44, "oxygens_on_one_Si": 8, "O_O_bonds": 0}, "structure_from_the_learned_potentials": {"cell_angstrom": [10.5, 10.5, 29.0], "elements": "O O Si Si O O O O O Si O O O Si Si Si O O Si O Si O O Si O Si O Si O O O O O O O Si Si O Si O Si Si Si O O O Si Si O Si O O O O Si O O Si O O O O O O Si O O O O O Si O Hf O O O O Hf Hf Hf O O O O O Hf O Hf O Hf O O O O Hf Hf O O Hf O O O Hf Hf Hf O O O O Hf O O Hf O O Hf Hf O O O O O O O O Hf O Hf O O O O Hf O O O Hf Hf O Hf O O Hf O O O O Dy Ga Dy Ga O Dy O Ga O O Ga O O O O O Dy", "tags": "01011100010100111110101100111011011000000010000101000001101110110101001122121222111121212111222212121112122211222112112212211112111212212221121211111111111111111111", "positions_angstrom": [[4.548, 9.423, 6.338], [9.796, 3.471, 9.434], [1.286, 8.733, 8.947], [0.592, 2.554, 9.77], [6.456, 0.259, 16.144], [3.794, 0.792, 10.846], [8.358, 1.677, 8.509], [8.595, 7.397, 7.802], [8.01, 4.345, 7.614], [4.389, 6.338, 10.351], [7.079, 8.586, 5.849], [0.536, 1.557, 11.036], [4.397, 6.359, 8.725], [4.321, 5.8, 7.229], [4.336, 8.068, 12.594], [3.767, 0.497, 12.468], [8.949, 8.737, 10.138], [7.822, 5.586, 12.58], [9.183, 5.988, 11.766], [0.946, 1.65, 8.491], [9.349, 7.401, 9.252], [2.76, 8.645, 8.26], [5.989, 1.426, 9.762], [6.744, 3.664, 14.851], [8.089, 6.135, 5.622], [7.242, 4.876, 6.269], [5.574, 7.137, 13.186], [4.43, 1.889, 9.834], [7.696, 9.473, 12.482], [6.336, 0.711, 5.367], [4.328, 7.835, 10.968], [3.095, 5.565, 10.97], [6.229, 2.314, 7.406], [4.705, 9.66, 12.835], [7.557, 2.397, 14.225], [0.662, 1.818, 6.88], [0.393, 9.435, 6.273], [3.767, 2.085, 8.34], [6.037, 2.273, 5.808], [2.039, 2.406, 6.304], [8.977, 3.139, 8.078], [6.831, 1.205, 8.406], [1.002, 0.066, 11.525], [0.237, 0.528, 5.974], [6.647, 10.227, 7.786], [4.456, 2.57, 5.668], [3.451, 2.866, 6.923], [9.02, 8.927, 11.786], [1.895, 8.942, 5.831], [2.834, 3.978, 11.041], [9.952, 2.892, 6.795], [6.951, 3.549, 5.297], [3.434, 4.455, 7.205], [9.718, 8.455, 5.679], [8.378, 7.651, 6.214], [4.256, 3.286, 10.645], [1.771, 3.626, 9.912], [3.227, 8.516, 6.686], [10.216, 9.935, 12.235], [10.298, 4.903, 12.101], [2.174, 0.191, 12.654], [3.613, 6.975, 6.358], [5.679, 5.61, 11.084], [4.43, 1.563, 13.479], [6.135, 9.835, 6.288], [8.894, 6.13, 10.163], [0.512, 7.299, 9.124], [9.522, 7.47, 12.326], [0.296, 9.447, 7.886], [5.799, 5.492, 6.663], [6.235, 5.764, 12.607], [1.435, 9.595, 10.299], [1.459, 0.18, 22.174], [5.294, 8.934, 21.694], [9.143, 7.254, 19.636], [0.09, 0.183, 23.646], [1.151, 7.19, 19.885], [9.296, 1.929, 23.274], [1.458, 7.18, 22.172], [9.296, 8.928, 23.276], [10.25, 3.428, 14.803], [5.432, 3.104, 15.658], [3.845, 0.204, 20.004], [6.418, 8.886, 18.131], [5.339, 7.183, 23.652], [7.686, 7.203, 18.19], [8.15, 0.179, 23.702], [5.02, 5.425, 19.558], [2.571, 1.93, 21.89], [10.354, 5.459, 19.548], [3.915, 7.156, 19.788], [6.403, 2.037, 18.116], [0.091, 7.182, 23.647], [8.15, 3.68, 23.701], [4.043, 8.928, 23.277], [6.707, 7.18, 22.178], [8.96, 5.373, 18.015], [0.043, 5.435, 21.689], [2.458, 0.117, 18.503], [7.819, 1.93, 21.89], [3.923, 1.392, 17.769], [9.055, 0.258, 15.057], [7.655, 3.773, 18.266], [1.458, 3.68, 22.173], [5.027, 8.86, 19.618], [8.15, 7.179, 23.703], [5.339, 0.182, 23.651], [7.819, 5.431, 21.889], [3.609, 5.44, 18.042], [5.009, 1.892, 19.656], [7.821, 8.929, 21.89], [5.339, 3.682, 23.653], [4.043, 5.429, 23.279], [1.149, 3.779, 19.988], [9.114, 3.585, 19.673], [4.044, 1.928, 23.279], [7.535, 0.155, 18.202], [6.417, 7.168, 20.05], [0.044, 8.934, 21.69], [5.293, 5.434, 21.695], [1.011, 5.373, 17.81], [0.09, 3.681, 23.645], [2.898, 3.68, 23.701], [8.427, 7.247, 16.282], [1.29, 1.87, 18.169], [10.357, 1.988, 19.569], [6.424, 3.69, 20.024], [6.708, 0.179, 22.179], [6.439, 0.19, 19.962], [8.884, 9.136, 17.913], [5.851, 4.571, 13.73], [2.898, 0.179, 23.701], [2.54, 7.182, 18.132], [0.043, 1.934, 21.688], [2.572, 8.93, 21.886], [1.136, 0.117, 20.075], [9.295, 5.43, 23.275], [6.707, 3.68, 22.178], [5.292, 1.935, 21.695], [2.404, 3.76, 18.047], [0.26, 7.218, 14.985], [2.898, 7.179, 23.7], [10.251, 8.999, 19.521], [2.571, 5.43, 21.888], [3.876, 3.522, 19.546], [0.987, 9.118, 17.878], [9.116, 0.381, 19.576], [6.888, 0.258, 13.963], [9.138, 2.061, 15.453], [9.85, 8.9, 15.946], [2.049, 6.958, 14.629], [2.716, 3.256, 16.221], [3.612, 3.57, 14.397], [1.981, 5.14, 14.333], [0.762, 4.137, 13.395], [6.431, 5.474, 18.099], [7.749, 4.332, 15.908], [5.294, 1.555, 16.612], [2.302, 3.413, 12.478], [8.845, 2.118, 17.343], [2.742, 7.334, 16.225], [2.94, 7.724, 13.25], [3.588, 8.988, 18.142], [9.789, 5.485, 15.97]]}, "structure_after_r2SCAN": {"cell_angstrom": [10.5, 10.5, 29.0], "elements": "O O Si Si O O O O O Si O O O Si Si Si O O Si O Si O O Si O Si O Si O O O O O O O Si Si O Si O Si Si Si O O O Si Si O Si O O O O Si O O Si O O O O O O Si O O O O O Si O Hf O O O O Hf Hf Hf O O O O O Hf O Hf O Hf O O O O Hf Hf O O Hf O O O Hf Hf Hf O O O O Hf O O Hf O O Hf Hf O O O O O O O O Hf O Hf O O O O Hf O O O Hf Hf O Hf O O Hf O O O O Dy Ga Dy Ga O Dy O Ga O O Ga O O O O O Dy", "tags": "01011100010100111110101100111011011000000010000101000001101110110101001122121222111121212111222212121112122211222112112212211112111212212221121211111111111111111111", "positions_angstrom": [[4.548, 9.423, 6.338], [9.8, 3.487, 9.419], [1.286, 8.733, 8.947], [0.619, 2.606, 9.74], [6.349, 0.373, 15.827], [3.736, 0.892, 10.826], [8.358, 1.677, 8.509], [8.595, 7.397, 7.802], [8.01, 4.345, 7.614], [4.418, 6.423, 10.326], [7.079, 8.586, 5.849], [0.568, 1.621, 11.011], [4.397, 6.359, 8.725], [4.321, 5.8, 7.229], [4.302, 8.207, 12.477], [3.718, 0.603, 12.445], [8.959, 8.78, 10.076], [7.839, 5.836, 12.602], [9.19, 6.032, 11.695], [0.946, 1.65, 8.491], [9.349, 7.42, 9.236], [2.76, 8.645, 8.26], [5.986, 1.444, 9.763], [6.672, 3.754, 14.612], [8.089, 6.135, 5.622], [7.242, 4.876, 6.269], [5.49, 7.257, 13.118], [4.436, 1.94, 9.82], [7.723, 9.33, 12.459], [6.336, 0.711, 5.367], [4.348, 7.945, 10.859], [3.151, 5.627, 10.98], [6.229, 2.314, 7.406], [4.708, 9.789, 12.736], [7.48, 2.508, 13.962], [0.662, 1.818, 6.88], [0.393, 9.435, 6.273], [3.767, 2.085, 8.34], [6.037, 2.273, 5.808], [2.039, 2.406, 6.304], [8.977, 3.139, 8.078], [6.831, 1.205, 8.406], [0.996, 0.119, 11.489], [0.237, 0.528, 5.974], [6.647, 10.227, 7.786], [4.456, 2.57, 5.668], [3.451, 2.866, 6.923], [9.07, 8.922, 11.722], [1.895, 8.942, 5.831], [2.849, 4.045, 10.956], [9.952, 2.892, 6.795], [6.951, 3.549, 5.297], [3.434, 4.455, 7.205], [9.718, 8.455, 5.679], [8.378, 7.651, 6.214], [4.287, 3.37, 10.575], [1.791, 3.702, 9.815], [3.227, 8.516, 6.686], [10.184, 10.013, 12.175], [10.2, 4.845, 11.981], [2.141, 0.254, 12.644], [3.613, 6.975, 6.358], [5.758, 5.755, 10.993], [4.377, 1.686, 13.43], [6.135, 9.835, 6.288], [8.832, 6.153, 10.111], [0.512, 7.299, 9.124], [9.724, 7.489, 12.157], [0.296, 9.447, 7.886], [5.799, 5.492, 6.663], [6.243, 5.944, 12.528], [1.434, 9.623, 10.284], [1.204, 0.342, 21.79], [5.039, 9.096, 21.31], [8.907, 7.417, 19.293], [-0.165, 0.345, 23.262], [0.917, 7.354, 19.52], [9.041, 2.091, 22.89], [1.203, 7.342, 21.788], [9.041, 9.09, 22.892], [10.182, 3.542, 14.647], [5.37, 3.255, 15.452], [3.592, 0.38, 19.656], [6.201, 9.029, 17.764], [5.084, 7.344, 23.268], [7.474, 7.352, 17.822], [7.896, 0.341, 23.318], [4.803, 5.575, 19.17], [2.316, 2.092, 21.506], [10.12, 5.627, 19.192], [3.687, 7.308, 19.417], [6.233, 2.158, 17.765], [-0.164, 7.344, 23.263], [7.895, 3.842, 23.317], [3.788, 9.09, 22.894], [6.452, 7.342, 21.795], [8.733, 5.538, 17.696], [-0.212, 5.597, 21.305], [2.244, 0.277, 18.136], [7.564, 2.092, 21.506], [3.774, 1.44, 17.382], [8.96, 0.413, 14.786], [7.437, 3.925, 17.926], [1.203, 3.842, 21.789], [4.803, 9.018, 19.242], [7.895, 7.341, 23.319], [5.084, 0.343, 23.267], [7.564, 5.593, 21.505], [3.379, 5.586, 17.693], [4.789, 2.027, 19.27], [7.566, 9.091, 21.506], [5.084, 3.843, 23.269], [3.788, 5.591, 22.895], [0.911, 3.938, 19.593], [8.879, 3.745, 19.341], [3.789, 2.09, 22.895], [7.332, 0.284, 17.877], [6.178, 7.314, 19.665], [-0.211, 9.096, 21.306], [5.038, 5.596, 21.311], [0.781, 5.56, 17.429], [-0.165, 3.843, 23.261], [2.643, 3.842, 23.317], [8.289, 7.398, 15.944], [1.09, 2.027, 17.792], [10.104, 2.135, 19.158], [6.176, 3.858, 19.64], [6.453, 0.341, 21.795], [6.194, 0.327, 19.598], [8.676, 9.277, 17.57], [5.808, 4.691, 13.526], [2.644, 0.341, 23.317], [2.34, 7.348, 17.784], [-0.212, 2.096, 21.304], [2.317, 9.092, 21.502], [0.897, 0.273, 19.686], [9.04, 5.591, 22.891], [6.452, 3.842, 21.795], [5.037, 2.097, 21.311], [2.163, 3.935, 17.716], [0.18, 7.35, 14.775], [2.643, 7.341, 23.316], [10.033, 9.148, 19.164], [2.316, 5.592, 21.504], [3.641, 3.64, 19.147], [0.776, 9.247, 17.493], [8.886, 0.51, 19.26], [6.886, 0.343, 13.728], [9.061, 2.189, 15.237], [9.745, 9.047, 15.668], [1.947, 7.111, 14.366], [2.597, 3.365, 15.922], [3.588, 3.785, 14.196], [1.938, 5.3, 14.057], [0.739, 4.17, 13.265], [6.209, 5.629, 17.708], [7.673, 4.415, 15.664], [5.131, 1.637, 16.237], [2.276, 3.433, 12.353], [8.726, 2.227, 17.11], [2.728, 7.506, 15.908], [2.853, 7.922, 13.022], [3.368, 9.153, 17.803], [9.646, 5.645, 15.692]]}, "notes_on_the_results": {"known_limit": "Where our DFT code holds a lanthanide's 4f shell in the core, it uses pslibrary's PAW files with an added f projector. That projector was set by agreement with VASP, so a repeat in VASP isn't wholly independent. "}, "run_times": ["melt and quench of 2 cells with the learned potential PET-MAD, 64 runs (164 atoms): 2,379 to 7,115 s each on 4 vCPUs (AMD EPYC, Intel Xeon).", "r²SCAN relaxation in our DFT code, 128 runs (164 atoms): 133 to 1,207 s each on 16 vCPUs (AMD EPYC, Intel Xeon).", "HSE06 single point in our DFT code, 4 runs (164 atoms): 446 to 975 s each on 16 vCPUs (AMD EPYC, Intel Xeon)."]}